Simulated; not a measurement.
{"formula": "MnRh3Ga4", "space_group": "P4/mmm", "property": "orbital make-up of the electronic states", "method": {"name": "r²SCAN, with Löwdin's projections of the states", "program": "our DFT code", "known_error": "In our tests on 61 crystals, our DFT code and VASP agreed within 0.05 eV on a centre and 1 point on a share nine times in ten, but another choice of orbitals often changes a share by 10 to 60% of itself, and typically moves a centre by 0.1 eV, or by 0.3 for an early metal's d and 0.7 for a metal's p."}, "notes": ["Our DFT code projects the states on free atoms' orbitals, made orthogonal by Löwdin's method, and our own script averages over energy, so counts and shares are approximate.", "A shell's centre is the mean energy of the middle 80% of its filled states, over all its element's atoms, and its marks are the means around their 10% and 90% points. Its count includes its share of the bonds, so a formally empty shell has one too.", "Energies are from the Fermi level, and states are counted down to −12 eV, or −17 for Ga 4s and Ga 4p. A shell may have gaps between its marks, so its centre is a mean and needn't be a level. Weight in a distant band can pull a mark far out, and the centre too.", "Densities of states are of both spins, and are converged to about 5%, except beside narrow peaks and in dips. Those at the Fermi level are averaged over about 0.1 eV, so beside a steep edge they take in its tail.", "The rest of the states lies in shells that aren't named, such as most elements' outer s, or in no orbital, as between the atoms. Most metals' empty p shells aren't projected on, so their neighbours' counts and shares take in part of that weight.", "The remaining notes are on the crystal's structure and ground state.", "r²SCAN can give a metal moments that are too large, or that the real one lacks, and can choose the wrong order."], "structure": {"cell": {"a": 2.953, "c": 12.543}, "sites": [["Mn", "1a", 0, 0, 0], ["Rh", "1b", 0, 0, 0.5], ["Rh", "2g", 0, 0, 0.2563], ["Ga", "2h", 0.5, 0.5, 0.1307], ["Ga", "2h", 0.5, 0.5, 0.3768]], "relaxed_in": "r²SCAN", "starting_structure": "a calculated one from the Alexandria database"}, "values": {"filled_shells": {"Mn 3d": {"electrons_per_atom": 5.8, "centre_eV": -2.49, "lower_mark_eV": -4.4, "upper_mark_eV": -0.7}, "Rh 4d": {"electrons_per_atom": 8.4, "centre_eV": -3.06, "lower_mark_eV": -5.6, "upper_mark_eV": -1.4}, "Ga 4s": {"electrons_per_atom": 1.0, "centre_eV": -7.89, "lower_mark_eV": -10.2, "upper_mark_eV": -3.9}, "Ga 4p": {"electrons_per_atom": 2.1, "centre_eV": -4.54, "lower_mark_eV": -8.7, "upper_mark_eV": -1.3}}, "states_at_the_fermi_level_per_eV_per_atom": 0.27, "mean_states_per_eV_per_atom_in_ranges_from_the_fermi_level": {"−1.5 to 0 eV": 0.43, "−0.3 to 0 eV": 0.28, "0 to 0.3 eV": 0.3, "0 to 1.5 eV": 0.43}, "shares_at_the_fermi_level_percent": {"Rh 4d": 40, "Ga 4p": 25, "Mn 3d": 20, "Ga 4s": 9, "the rest": 6}, "states_at_the_fermi_level_per_eV_per_atom_of_its_element": {"Mn 3d": 0.43, "Rh 4d": 0.28, "Ga 4s": 0.046, "Ga 4p": 0.13}}, "ground_state": {"method": "r²SCAN", "program": "our DFT code", "energy_above_hull_meV_per_atom": 41, "magnetic_order": "ferromagnetic"}, "notes_on_the_results": {"notes": ["Within 1.5 eV of the Fermi level the density of states, per eV and atom and averaged over about 0.1 eV, is highest (0.83) at the lower end of that range. Within 1.5 eV of the Fermi level it is lowest (0.26) at −0.05 eV."]}, "run_times": {"this_property": ["Our DFT code, r²SCAN single point with density of states (8 atoms, 432 k-points, 2,904-point k-mesh for the density of states, spin-polarised): 38 s on 16 vCPUs (AMD EPYC)."]}}